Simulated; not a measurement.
{"formula": "Zr2TiNiPd3As4", "space_group": "Pm", "property": "Bader charges", "method": {"name": "r²SCAN, with Bader's analysis of the density", "program": "our DFT code", "known_error": "In our tests on over 100 crystals, our DFT code's and VASP's mean charges of an element differed by 0.01 e in the median, and by about 0.3 e at most, in perchlorates, where our DFT code's match a calculation with all the electrons."}, "notes": ["Sites are numbered by element in the order of the structure's list, and are given only where an element's atoms differ by 0.05 e or more.", "A Bader charge is not an oxidation state: in a salt it's usually smaller, and in an alloy it also counts how the atoms share the space.", "Our own script averages the atoms' charges, and gives any maximum of the density on a bond between two like atoms of a non-metal or metalloid to those atoms.", "Electrons between the atoms, as in an electride, count as an atom's unless the density has a maximum there."], "structure": {"cell": {"a": 6.494, "b": 3.862, "c": 7.501, "beta": 90.11}, "sites": [["Zr", "1a", 0, 0, 0], ["Zr", "1b", 0.0777, 0.5, 0.618], ["Ti", "1a", 0.5105, 0, 0.1339], ["Ni", "1a", 0.9094, 0, 0.3658], ["Pd", "1a", 0.4041, 0, 0.7446], ["Pd", "1b", 0.1669, 0.5, 0.2517], ["Pd", "1b", 0.6957, 0.5, 0.8783], ["As", "1a", 0.3163, 0, 0.4247], ["As", "1a", 0.7911, 0, 0.6682], ["As", "1b", 0.2994, 0.5, 0.9415], ["As", "1b", 0.7671, 0.5, 0.2189]], "relaxed_in": "r²SCAN", "starting_structure": "a calculated one from the Open Quantum Materials Database"}, "values": {"mean_charges_e": {"Zr": 1.68, "Ti": 1.45, "Ni": -0.11, "Pd": -0.51, "As": -0.79}, "charges_of_unlike_sites_e": {"Pd1": -0.39, "Pd2": -0.59, "Pd3": -0.56, "As1": -0.59, "As2": -0.81, "As3": -0.97, "As4": -0.8}, "mean_basin_volumes_Å3": {"Zr": 13.7, "Ti": 10.8, "Ni": 13.0, "Pd": 17.9, "As": 20.8}}, "ground_state": {"method": "r²SCAN", "program": "our DFT code", "energy_above_hull_meV_per_atom": 26, "magnetic_order": "none"}, "run_times": {"this_property": ["Our DFT code, r²SCAN single point with Bader charges (11 atoms, 480 k-points): 17 s on 16 vCPUs (AMD EPYC)."]}}